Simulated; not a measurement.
{"formula": "PbVO3Cl", "space_group": "Pnma", "property": "an insulator's gap by GW with its levels iterated, and r²SCAN's screening held", "method": {"name": "evGW₀, starting from the crystal as relaxed in r²SCAN+rVV10", "program": "VASP 6.6.1; our DFT code", "as_run": ["evGW₀, by VASP on top of our DFT code's G₀W₀, on the structure that r²SCAN+rVV10 relaxed in our DFT code, without spin–orbit coupling or phonons. The levels in G are iterated, while the orbitals and the screening stay r²SCAN's."], "by_quantity": ["band gap, least direct gap: evGW₀"], "in_general": "The quasiparticle levels are put back into the Green's function until they reproduce themselves, while the orbitals and the screening stay r²SCAN's. That suits s and p semiconductors, and fails where r²SCAN's bands are poor. Spin–orbit coupling and phonons are left out. On nine simple solids it missed measured gaps, with phonons' effect removed, by 0.1 eV on average and 0.4 at worst. Those tests extrapolated the basis, where this calculation takes our DFT code's correction for it, and their errors needn't hold where compact d or f levels form a band edge. Our DFT code calculates the first step and VASP the further cycles. Our own scripts extrapolate the first step in k-points, apply our DFT code's correction for the incomplete basis, add the cycles' change, and interpolate onto denser bands."}, "notes": ["evGW₀, by VASP on top of our DFT code's G₀W₀, on the structure that r²SCAN+rVV10 relaxed in our DFT code, without spin–orbit coupling or phonons. The levels in G are iterated, while the orbitals and the screening stay r²SCAN's."], "caution": "Some of these results are doubtful; see the notes after them.", "values": {"band_gap_by_evGW₀_in_eV": 4.07, "least_direct_gap_by_evGW₀_in_eV": 4.21}, "structure": {"cell": {"a": 10.026, "b": 5.247, "c": 7.093}, "sites": [["Pb", "4c", 0.1743, 0.25, 0.1051], ["V", "4c", 0.0287, 0.25, 0.5684], ["O", "4c", 0.1404, 0.25, 0.7313], ["O", "8d", 0.0894, 0.0061, 0.3875], ["Cl", "4c", 0.3951, 0.25, 0.4461]], "relaxed_in": "r²SCAN+rVV10", "starting_structure": "a measured one from the Crystallography Open Database"}, "notes_on_the_results": {"notes": ["Band gap by evGW₀: 4.07 eV, indirect, from the zone-boundary point k = (0, 0.5, 0.5) to the zone-boundary point k = (0.5, 0, 0.5). The least direct gap is 4.21 eV, at Γ. Here k is in the reciprocal axes of the conventional cell.", "Between the two edge states r²SCAN gives a gap of 2.30 eV, one step of GW from it gives 3.54 and evGW₀ gives 4.07.", "One step keeps only the share Z of the correction, 0.76 at the top and 0.72 at the bottom.", "Convergence: the first step is our DFT code's, extrapolated in its k-mesh, and with that program's own correction for its incomplete basis, which VASP's cycles lack. What the cycles add to it is VASP's, on 4 k-points with the screening cut off at 100 eV. The numerical error is about ±0.28 eV, its largest part from the first step. That error's share from the basis isn't measured for this crystal, but is taken as 40% of G₀W₀'s correction for it, and at least 0.25 eV, with more for the cycles.", "The compact d levels of V converge very slowly with the basis in GW, so where they form a band edge, the gap rests on our DFT code's correction for that basis, and may be off by a few tenths of an eV. But its accuracy isn't established for V, where the error may be larger. Spin–orbit coupling narrows r²SCAN's gap by 0.02 eV, which isn't included."], "on_the_method": {"caveats": ["The compact d levels of V converge very slowly with the basis in GW, so where they form a band edge, the gap rests on our DFT code's correction for that basis, and may be off by a few tenths of an eV. But its accuracy isn't established for V, where the error may be larger.", "The numerical error is about ±0.28 eV, its largest part from the first step. That error's share from the basis isn't measured for this crystal, but is taken as 40% of G₀W₀'s correction for it, and at least 0.25 eV, with more for the cycles."], "uncertainty_of_the_calculation": {"band gap": "0.28 eV"}}}, "run_times": {"this_calculation": ["Our DFT code, G₀W₀@r²SCAN quasiparticle energies with their ground state (24 atoms, 8 k-points, 951 bands, 100 eV screening cutoff): 1.7 min on 4 vCPUs (Intel Xeon).", "Our DFT code, G₀W₀@r²SCAN quasiparticle energies with their ground state (24 atoms, 16 k-points, 951 bands, 100 eV screening cutoff): 37 s on 16 vCPUs (AMD EPYC).", "Our DFT code, G₀W₀@r²SCAN quasiparticle energies without the basis correction, with their ground state (24 atoms, 16 k-points, 951 bands, 100 eV screening cutoff): 96 s on 16 vCPUs (Intel Xeon).", "Our DFT code, G₀W₀@r²SCAN quasiparticle energies with the basis correction, with their ground state (24 atoms, 16 k-points, 619 bands, 101 eV screening cutoff): 90 s on 16 vCPUs (Intel Xeon).", "Our DFT code, r²SCAN+rVV10 single point with band energies, 2 runs (24 atoms, 36 k-points): 9 s (bands at 1 k-point) and 11 s (bands at 2 k-points) on 4 vCPUs (AMD EPYC).", "Our DFT code, r²SCAN single point (24 atoms, 36 k-points): 14 s on 4 vCPUs (AMD EPYC).", "Our DFT code, r²SCAN single point (24 atoms, 108 k-points): 11 s on 16 vCPUs (AMD EPYC).", "Our DFT code, r²SCAN single point with band energies, 2 runs (24 atoms, 36 k-points): 13 s (bands at 46 k-points) and 15 s (bands at 64 k-points) on 16 vCPUs (AMD EPYC).", "Our DFT code, r²SCAN single point with band energies, 2 runs (24 atoms, 36 k-points): 12 s (bands at 2 k-points) and 22 s (bands at 16 k-points) on 4 vCPUs (AMD EPYC).", "Our DFT code, r²SCAN+SOC single point with band energies (24 atoms, 36 k-points, with a search for the band edges over many further k-points): 30 s on 16 vCPUs (Intel Xeon)."]}}